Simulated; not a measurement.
{"title": "The resistivity that dilute N adds to Al2Ca", "method": "Plane-wave PAW DFT in our DFT code, at 570 eV with a Fermi–Dirac smearing of 0.1 eV. In a small cell of 96 sites, r²SCAN relaxed each defect from one or more shaken starts with no symmetry, and the lowest end was searched for lower electronic and magnetic states in each functional but LAK, which is run without spin, and only where r²SCAN finds no moment. A moment that gains under 0.01 eV is dropped. That form, and up to two within 0.2 eV of it, were then relaxed with their symmetry held in a large cell of 192 sites at the crystal's own lattice, which chose between them. The resistivity is that of a lone defect in the infinite metal, to all orders in the large cell's self-consistent potential (on 3×3×3 k-points), and is averaged over its equivalent sites and orientations. One at.% is one defect for each 100 of the crystal's atoms. At the Al site, a separate search in that small cell began with the guest in holes beside the empty site, or in the place of an unlike neighbour that had moved onto it. A few of its lowest new ends were further starts, and were ranked in the large cell too. One is taken if it's lower by about 0.02 eV or more. PBEsol, RPBE and LAK take the same structure, scaled to their own volume of the crystal. It's the cold, dilute limit, with no phonons, clusters or Kondo effect, and with no spin–orbit coupling unless that is named.", "our tests": "In our r²SCAN tests on about ten symmetric defects in six good metals, a denser mesh or a smearing of 0.04 eV changed the resistivity by at most 2%, and a cell of half the size by at most 4% (or 5% for one very weak scatterer). On 28 impurities' places, about twice as many fresh starts of the same kinds found nothing lower by more than about 0.01 eV, but other kinds of start often did. The functionals' spread is no bound on the error. Every guest between the sites also had a separate search, which began with it in a host atom's place. That found a lower form for about one in twelve, all in compounds, and their records give that form or tell of it. About half of all the guests between the sites also had a wider search in VASP, which led to a form lower than ours for about 4% of them, so some of the rest probably have one too. Where H, B, C, N, O, F, P, S, Cl or Ar stands for a host atom, it was also searched from farther off that site. That found a lower form or pair at about one site in five, as their records say. Other guests had that search only in a few roomy hosts. About 600 of the searched sites also had a wider search in VASP, which led to a still lower form or pair at about 4% of them, so some of the rest probably have one too.", "lab check": "This method passed its lab check on elemental metals. The main method differed from the measured residual resistivities of 67 solutes and vacancies, in 12 elemental metals, by 30% on average, where our limit for passing is 35%. The 6 vacancies were off by a factor of 1.6 on average (5 too high), and the 12 solutes in cobalt by a factor of 1.6 on average (11 too low). The worst was a magnetic solute, too low by a factor of 4.9 in r²SCAN, but within a quarter in three other functionals. The main method differed from 6 less certain values, among them Ru's only two, by a factor of 2.3 on average. We found no measurement for Rh, Ir or a compound.", "host": {"formula": "Al2Ca", "structure": "C15", "space group": "Fd-3m (227)", "a, b and c in r²SCAN, Å": [7.984, 7.984, 7.984]}, "defects": [{"defect": "N between the sites", "the added resistivity in the dilute limit, in µΩ·cm per at.%, as a mean over directions": {"r²SCAN": 16.1, "PBEsol": 15.5, "RPBE": 15.2, "LAK": 16.3}, "the methods' range, as % of their mean": 7, "that resistivity from the small cell, in r²SCAN": {"relaxed": 16.2}, "the relaxed defect, in r²SCAN": {"nearest atoms' distances from it, Å (and those of their sites in the perfect crystal)": ["3 Al at 1.90 (1.82)", "1 Ca at 2.24 (2.07)"], "largest move of a host atom, Å": 0.17, "swelling of the crystal at a fixed number of sites, Å³, from the stress": 7.1, "Bader charge, e": -2.55, "host atoms' median Bader charges, e": {"Ca": 1.27, "Al": -0.64}}, "search": {"starts": 7, "of which ended in this form": 4, "next lowest ends, in r²SCAN": [{"eV higher, in the large cell": 0.14, "nearest atoms": {"Al": 2, "Ca": 1}, "shortest distance, Å": 1.84}]}}, {"defect": "N beside a vacancy on the Ca site", "the added resistivity in the dilute limit, in µΩ·cm per at.%, as a mean over directions": {"r²SCAN": 20.7, "PBEsol": 20.2, "RPBE": 19.4, "LAK": 20.8}, "the methods' range, as % of their mean": 7, "that resistivity from the small cell, in r²SCAN": {"relaxed": 20.8, "with the host's atoms left on their sites": 19.8}, "the relaxed defect, in r²SCAN": {"nearest atoms' distances from it, Å (and those of their sites in the perfect crystal)": ["2 Al at 1.91 (1.77)", "1 Al at 1.94 (1.97)"], "largest move of a host atom, Å": 0.85, "distance from the site's middle, Å": 2.05, "swelling of the crystal at a fixed number of sites, Å³, from the stress": -1.3, "Bader charge, e": -2.54, "host atoms' median Bader charges, e": {"Ca": 1.27, "Al": -0.63}}, "search": {"starts": 6, "of which ended in this form": 3, "next lowest ends, in r²SCAN": [{"eV higher, in the small cell": 0.44, "nearest atoms": {"Al": 2}, "shortest distance, Å": 1.83}, {"eV higher, in the small cell": 0.48, "nearest atoms": {"Al": 4}, "shortest distance, Å": 1.93}]}, "doubts": ["Some of these results are doubtful; see the notes after them."], "notes_on_the_results": {"doubts": ["A host atom has moved 0.85 Å from its site, so the name says only how the defect began, and the method is less reliable for it."]}}, {"defect": "N in a hole 3.3 Å from a vacancy on the Al site", "the added resistivity in the dilute limit, in µΩ·cm per at.%, as a mean over directions": {"r²SCAN": 27.7, "PBEsol": 26.3, "RPBE": 25.7, "LAK": 28.3}, "the methods' range, as % of their mean": 10, "that resistivity from the small cell, in r²SCAN": {"relaxed": 27.6, "with the host's atoms left on their sites": 26.7}, "the relaxed defect, in r²SCAN": {"nearest atoms' distances from it, Å (and those of their sites in the perfect crystal)": ["1 Al at 1.87 (1.60)", "2 Al at 1.95 (1.98)", "1 Ca at 2.25 (2.04)"], "largest move of a host atom, Å": 0.29, "distance from the site's middle, Å": 3.31, "swelling of the crystal at a fixed number of sites, Å³, from the stress": 5.0, "Bader charge, e": -2.57, "host atoms' median Bader charges, e": {"Ca": 1.27, "Al": -0.64}}, "search": {"starts": 10, "of which ended in this form": 1, "next lowest ends, in r²SCAN": [{"eV higher, in the large cell": 0.02, "nearest atoms": {"Al": 2, "Ca": 1}, "shortest distance, Å": 1.83}, {"eV higher, in the small cell": 0.25, "nearest atoms": {"Al": 3, "Ca": 1}, "shortest distance, Å": 1.88}, {"eV higher, in the small cell": 0.65, "nearest atoms": {"Al": 2, "Ca": 2}, "shortest distance, Å": 1.88}]}, "doubts": ["Some of these results are doubtful; see the notes after them."], "notes_on_the_results": {"doubts": ["Another form lies within 0.04 eV, and may be the real one."]}}], "where it sits": {"about": "Each place's energy over the lowest one's, in eV, with any host atom that it replaces returned to the crystal. Vibrations are left out, and this doesn't say how much dissolves. The energies depend on the host's chemical potentials, and are given at the two outer bounds, where one of its own point defects costs nothing. A compound that forms a second phase first can stop an eV or more short of either. A functional is left out if those defects lack it, or if in it they would form by themselves. A place that is lowest at both bounds is lowest at any composition, and otherwise these don't settle it.", "at the bound that is rich in Al": {"between the sites": {"r²SCAN": 0.0, "PBEsol": 0.0, "RPBE": 0.0}, "beside a vacancy on the Ca site": {"r²SCAN": 0.68, "PBEsol": 0.91, "RPBE": 0.64}, "in a hole 3.3 Å from a vacancy on the Al site": {"r²SCAN": 1.57, "PBEsol": 1.53, "RPBE": 1.39}}, "at the bound that is rich in Ca": {"between the sites": {"r²SCAN": 0.0, "PBEsol": 0.0, "RPBE": 0.0}, "beside a vacancy on the Ca site": {"r²SCAN": 2.96, "PBEsol": 2.92, "RPBE": 2.59}, "in a hole 3.3 Å from a vacancy on the Al site": {"r²SCAN": 0.43, "PBEsol": 0.53, "RPBE": 0.41}}, "halfway between those": {"between the sites": {"r²SCAN": 0.0, "PBEsol": 0.0, "RPBE": 0.0}, "beside a vacancy on the Ca site": {"r²SCAN": 1.82, "PBEsol": 1.92, "RPBE": 1.61}, "in a hole 3.3 Å from a vacancy on the Al site": {"r²SCAN": 1.0, "PBEsol": 1.03, "RPBE": 0.9}}}, "series": ["The resistivity of N between the sites in conductors for wiring", "The resistivity of foreign atoms between the sites of Al2Ca", "The resistivity of N in place of an atom in conductors for wiring", "The resistivity of foreign atoms on the Ca site of Al2Ca", "The resistivity of foreign atoms on the Al site of Al2Ca"], "structures, in r²SCAN": {"crystal": {"primitive vectors, Å": [[0.0, 3.9919, 3.9919], [3.9919, 0.0, 3.9919], [3.9919, 3.9919, 0.0]], "atoms, Å": ["Ca 0 0 0", "Ca 1.9959 1.9959 1.9959", "Al 4.9898 4.9898 4.9898", "Al 4.9898 2.9939 2.9939", "Al 2.9939 4.9898 2.9939", "Al 2.9939 2.9939 4.9898"], "supercell, in primitive vectors": [[-2, 2, -2], [2, -2, -2], [-2, -2, 2]]}, "N between the sites": {"place in the crystal, Å": [3.193, 3.193, 3.193], "nearest atoms, from there": ["N 0 0 0", "Al 1.887 -0.167 -0.167", "Al -0.167 1.887 -0.167", "Al -0.167 -0.167 1.887", "Ca -1.296 -1.296 -1.296", "Al 1.855 1.855 1.855", "Ca -3.19 0.782 0.782", "Ca 0.782 -3.19 0.782", "Ca 0.782 0.782 -3.19", "Al 1.83 -2.241 -2.241", "Al -2.241 1.83 -2.241", "Al -2.241 -2.241 1.83", "Ca -1.202 2.838 2.838", "Ca 2.838 -1.202 2.838", "Ca 2.838 2.838 -1.202", "Al -0.182 -2.196 3.754", "Al -0.182 3.754 -2.196", "Al -2.196 -0.182 3.754", "Al -2.196 3.754 -0.182", "Al 3.754 -0.182 -2.196", "Al 3.754 -2.196 -0.182", "Al -0.202 -2.205 -4.213", "Al -0.202 -4.213 -2.205", "Al -2.205 -0.202 -4.213", "Al -4.213 -0.202 -2.205", "Al -2.205 -4.213 -0.202", "Al -4.213 -2.205 -0.202"]}, "N beside a vacancy on the Ca site": {"place in the crystal, Å": [0.0, 0.0, 0.0], "nearest atoms, from there": ["N -1.242 -1.057 -1.242", "Ca -1.561 1.406 -1.561", "Ca 1.83 -1.828 -1.854", "Ca -1.854 -1.828 1.83", "Ca 1.903 1.908 1.903", "Al -1.048 -2.975 -1.048", "Al 3.011 -1.004 1.025", "Al 1.025 -1.004 3.011", "Al 3.013 1.031 -1.01", "Al -1.01 1.031 3.013", "Al 1.072 3.036 -1.004", "Al -1.004 3.036 1.072", "Al 1.063 -3.033 1.063", "Al 1.148 1.081 -3.103", "Al -3.103 1.081 1.148", "Al -1.052 -1.137 -3.144", "Al -3.144 -1.137 -1.052", "Al -1.004 0.98 -4.909", "Al -4.909 0.98 -1.004", "Al 0.987 -4.913 -1.013", "Al -1.013 -4.913 0.987", "Al -0.987 4.946 -0.987", "Al 1.013 -1.014 -4.945", "Al -4.945 -1.014 1.013", "Al 4.973 -0.991 -0.993", "Al -0.993 -0.991 4.973"]}, "N in a hole 3.3 Å from a vacancy on the Al site": {"place of the site that lost its atom, Å": [4.99, 4.99, 4.99], "nearest atoms, from there": ["Al -0.056 -2.024 -2.024", "Al -2.036 -0.061 -2.032", "Al -2.036 -2.032 -0.061", "Al 2.036 0.043 2.038", "Al 2.036 2.038 0.043", "Al 0.265 2.082 2.082", "Ca -1.014 2.932 -0.918", "Ca -1.014 -0.918 2.932", "Ca 2.99 -0.993 -0.993", "N -1.6 2.051 2.051", "Ca 0.99 -3.001 0.998", "Ca 0.99 0.998 -3.001", "Ca -3.177 0.915 0.915", "Al -1.976 3.969 2.016", "Al -1.976 2.016 3.969", "Al 1.993 -1.99 -3.983", "Al 1.993 -3.983 -1.99", "Al 3.978 -1.998 1.996", "Al 3.978 1.996 -1.998", "Al -1.994 -3.981 1.996", "Al -1.994 1.996 -3.981", "Al 1.995 -2 3.989", "Al 1.995 3.989 -2", "Al -4.008 -2.013 1.994", "Al -4.008 1.994 -2.013", "Ca 4.973 1.001 1.001", "Al 0.075 4.043 4.043"]}}, "run_times": ["r²SCAN relaxation of the perfect crystal in our DFT code (6 atoms): 15 s on 8 vCPUs (AMD EPYC).", "r²SCAN relaxations from several starts, without symmetry, in our DFT code, 4 runs (96 to 97 atoms): 579 to 3,604 s each on 16 vCPUs (AMD EPYC, Intel Xeon, Intel Xeon 6975P-C).", "r²SCAN relaxation in our DFT code, 5 runs (192 to 193 atoms): 157 to 716 s each on 16 vCPUs (AMD EPYC, AMD EPYC 9755, Intel Xeon).", "r²SCAN search for lower electronic states in our DFT code, 3 runs (96 to 97 atoms): 282 to 475 s each on 16 vCPUs (AMD EPYC, AMD EPYC 9755).", "PBEsol stresses of the perfect crystal, for its volume, in our DFT code (6 atoms): 22 s on 8 vCPUs (Intel Xeon).", "PBEsol search for lower electronic states in our DFT code, 3 runs (96 to 97 atoms): 176 to 350 s each on 16 vCPUs (AMD EPYC, Intel Xeon).", "RPBE stresses of the perfect crystal, for its volume, in our DFT code (6 atoms): 20 s on 8 vCPUs (Intel Xeon).", "RPBE search for lower electronic states in our DFT code, 3 runs (96 to 97 atoms): 195 to 494 s each on 16 vCPUs (AMD EPYC, Intel Xeon).", "r²SCAN residual resistivity in our DFT code, 8 runs (96 to 193 atoms): 127 to 696 s each on 16 vCPUs (AMD EPYC, Intel Xeon, Intel Xeon 6975P-C).", "PBEsol residual resistivity in our DFT code, 3 runs (192 to 193 atoms): 206 to 493 s each on 16 vCPUs (AMD EPYC, Intel Xeon).", "RPBE residual resistivity in our DFT code, 3 runs (192 to 193 atoms): 391 to 1,325 s each on 16 vCPUs (AMD EPYC 9755, Intel Xeon).", "LAK stresses of the perfect crystal, for its volume, in our DFT code (6 atoms): 15 s on 8 vCPUs (Intel Xeon).", "LAK residual resistivity in our DFT code, 2 runs (192 to 193 atoms): 318 to 500 s each on 16 vCPUs (AMD EPYC, Intel Xeon 6975P-C).", "r²SCAN single point on the perfect supercell in our DFT code, 2 runs (96 to 192 atoms): 16 to 31 s each on 16 vCPUs (AMD EPYC).", "PBEsol single point on the perfect supercell in our DFT code (192 atoms): 23 s on 16 vCPUs (AMD EPYC).", "RPBE single point on the perfect supercell in our DFT code (192 atoms): 28 s on 16 vCPUs (AMD EPYC).", "r²SCAN stresses of the perfect crystal, for its volume, in our DFT code (6 atoms): 16 s on 8 vCPUs (Intel Xeon).", "LAK residual resistivity in our DFT code, in which at least one calculation stopped for want of memory: 476 s on 16 vCPUs (Intel Xeon).", "LAK residual resistivity in our DFT code (192 atoms): 26 s on one H100."]}